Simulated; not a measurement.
{"formula": "Cs3Pr2PmS6", "space_group": "C2/m", "property": "refractive index and optical absorption", "method": {"name": "r²SCAN+rVV10 by independent particles, moved to HSE06's gap, without excitons, local fields, phonons or spin–orbit coupling", "program": "our DFT code", "known_error": "We have no test with 4f electrons held in the core, and in our tests on 54 other crystals with direct gaps over 1.2 eV, it missed the refractive index measured below the gap by 3% on average."}, "notes": ["The 4f electrons of Pr and Pm are held in the core, so every transition from or to them is missing, and the real crystal can absorb light below these onsets.", "The onsets share the error of HSE06's gap. In our tests on six semiconductors with 4f electrons in the core, HSE06's gap was narrower than the measured one, mostly an edge of absorption, by 0.35 eV on average and by up to 0.6.", "Coordinates of k are in the reciprocal axes of the conventional cell.", "The remaining notes are on the crystal's structure and ground state.", "Pr and Pm are calculated as trivalent, with their 4f electrons held in the core, so those moments and levels are left out. Their PAW files are pslibrary's, regenerated with an added f projector that was set by agreement with VASP.", "The gap in r²SCAN+rVV10 is usually too narrow, but the 4f levels that are left out, above all Pr's and Tb's, can really lie inside a wide gap, and make the real one narrower still."], "structure": {"cell": {"a": 7.309, "b": 12.66, "c": 8.42, "beta": 106.81}, "sites": [["Cs", "2a", 0, 0, 0], ["Cs", "4g", 0, 0.3327, 0], ["Pr", "4h", 0, 0.1667, 0.5], ["Pm", "2d", 0, 0.5, 0.5], ["S", "4i", 0.2336, 0, 0.6893], ["S", "8j", 0.2278, 0.3352, 0.6891]], "relaxed_in": "r²SCAN+rVV10", "starting_structure": "a calculated one from the Alexandria database"}, "values": {"refractive_index_at_long_wavelengths": 2.18, "electronic_permittivity": 4.74, "refractive_index_at_589_nm": 2.29, "refractive_index_at_589_nm_by_polarisation": {"perpendicular to the ab plane": 2.22, "along b": 2.32, "along a": 2.32}, "birefringence_at_long_wavelengths": 0.078, "birefringence_at_589_nm": 0.1, "abbe_number": 13, "onset_of_direct_absorption_at_1_per_μm_eV": 3.38, "onset_above_band_gap_eV": 0.38, "onset_of_direct_absorption_at_10_per_μm_eV": 3.54, "direct_absorption_at_589_nm_per_μm": 0, "efficiency_of_an_ideal_solar_cell_0.5_μm_thick_by_direct_absorption_percent": 1.6}, "ground_state": {"method": "r²SCAN+rVV10", "program": "our DFT code", "energy_above_hull_meV_per_atom": 3, "magnetic_order_without_4f_moments": "none"}, "notes_on_the_results": {"notes": ["Every transition is moved up by 0.62 eV, which makes the least direct gap 3.25 eV, as in HSE06. The band gap in HSE06 is 3.00 eV, and without phonons nothing is absorbed between the two.", "The transition across r²SCAN+rVV10's least direct gap, at a point near k = (0.5, 0.39, −0.5), is forbidden or nearly so: its Kane energy 2|p|²/m is under 0.01 eV. The first transition at that point whose mean Kane energy is 1 eV or more lies 0.18 eV higher.", "The polarisations' onsets lie close together: their spread, from where one reaches 1 per μm to where all do, is 0.03 eV.", "Up to 10 eV, the mean ε₂, smoothed by 0.1 eV, has peaks of 5.3 at 4.4 eV and 9.1 at 7.5 eV.", "Sunlight (AM1.5G) offers 1.9 mA/cm² above the band gap of 3.00 eV, of which a film 500 nm thick on a mirror, with no reflection at its front, absorbs 0.7 by direct transitions. With only the radiative loss of a perfect absorber with that gap, a film's efficiency would be 1.6%."]}, "run_times": {"this_property": ["Our DFT code, HSE06 single point with band energies (12 atoms, 30 k-points, bands at 7 k-points): 4.5 min on 16 vCPUs (Intel Xeon).", "Our DFT code, r²SCAN+rVV10 single point with independent-particle optics (12 atoms, 48 k-points, 129 bands, k·p interpolation between the k-points): 1.9 min on 4 vCPUs (Intel Xeon).", "Our DFT code, r²SCAN+rVV10 single point with independent-particle optics (12 atoms, 48 k-points, 1 k-point for the optics, 43 empty bands): 35 s on 4 vCPUs (Intel Xeon).", "Together these used 82 vCPU-minutes."]}}